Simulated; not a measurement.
{"formula": "Y2FeNi9", "space_group": "Cmmm", "property": "magnetocrystalline anisotropy and orbital moments", "method": {"name": "r²SCAN with spin–orbit coupling, in the projected form, by second variation, summed by tetrahedra", "program": "dft", "known_error": "On 20 ferromagnetic metals in our tests, given their measured structures and orders, it had the measured easy direction for 16 and the anisotropy constant within a factor of two for 10, but another order can reverse its sign. r²SCAN has no unique form for spins that can tilt. On 60 random magnets with small cells, in the DFT code but with smearing, older PAW data and coarser k-meshes, the spin–orbit part in its multicollinear form, which we trust less, differed from the projected form's by a median of 21%, and had the other sign for 6. In the projected form, second variation came within 10% of self-consistent runs for 56 of the 58 of those that had both."}, "notes": ["The anisotropy field is 2K/M, the magnetic hardness is √(K/μ₀M²), and the bound on the energy product is for a coercivity as large as that field.", "The anisotropy is for 0 K, and includes the dipolar energy. We haven't tested the orbital moments against measurements.", "An element's sites are numbered as they come in the structure.", "The remaining notes are on the crystal's structure and ground state.", "r²SCAN puts the magnetic metals Cr, Fe and Co too low in energy beside many of their compounds, so one that has been made can seem unstable, most of all where that element is among its competing phases.", "r²SCAN can give a metal moments that are too large, or that the real one lacks, and can choose the wrong order."], "caution": "Some of these results are doubtful; see the notes after them.", "structure": {"cell": {"a": 4.914, "b": 8.332, "c": 7.872}, "sites": [["Y", "4k", 0, 0, 0.2563], ["Fe", "2b", 0.5, 0, 0], ["Ni", "2c", 0.5, 0, 0.5], ["Ni", "4e", 0.25, 0.25, 0], ["Ni", "4f", 0.25, 0.25, 0.5], ["Ni", "8n", 0, 0.3351, 0.2501]], "relaxed_in": "r²SCAN", "starting_structure": "a guess, made by putting other elements into another crystal's structure, and relaxing or resizing it with learned potentials"}, "values": {"anisotropy_constant_MJ_per_m3": 0.061, "anisotropy_energy_meV_per_magnetic_atom": 0.02, "easy_axis": "a", "hard_axis": "b", "direction_is_clear_of_the_k_point_error": true, "anisotropy_field_T": 0.35, "magnetic_hardness_parameter": 0.62, "bound_on_the_energy_product_kJ_per_m3": 39, "spin_magnetisation_T": 0.44, "orbital_moments_μB": {"spins along a": {"Y": -0.005, "Fe": 0.051, "Ni1": 0.038, "Ni2": 0.036, "Ni3": 0.03, "Ni4": 0.032}, "spins along c": {"Y": -0.006, "Fe": 0.055, "Ni1": 0.035, "Ni2": 0.042, "Ni3": 0.031, "Ni4": 0.025}}}, "ground_state": {"method": "r²SCAN", "program": "dft", "energy_above_hull_meV_per_atom": 4, "magnetic_order": "ferromagnetic"}, "notes_on_the_results": {"notes": ["Spin–orbit coupling is added to the collinear state by second variation. In r²SCAN the spin moments within atomic spheres are Y −0.10, Fe 2.98, Ni1 0.49, Ni2 0.60, Ni3 0.41, Ni4 0.44 μB. The magnetic atoms are taken to be those of Fe and Ni2.", "The easiest direction is a. Spins along c cost 0.0204 meV per magnetic atom more, and along b, the hardest, 0.0391. The barrier between the first two is K = 0.061 MJ/m³, to within about 0.023 from the k-points and how they are summed.", "In meV per magnetic atom, the energy along c less that along a is made of +0.0096 from spin–orbit coupling in second variation with smearing, +0.0155 from removing the smearing and −0.0047 from the dipolar fields between the atoms (without a sample's shape). Half the change in each element's spin–orbit energy is Y +0.0078, Fe +0.0522, Ni −0.0519. That splits what two elements cause together equally between them, and would add up to the first part if second order were exact. The shares leave out what removing the smearing adds, so they are at best a rough guide to which element causes the anisotropy.", "Orbital moments are means over a site's atoms, projected on orthogonalised (Löwdin) atomic orbitals, in second variation, and positive where parallel to the atom's spin.", "The elements' parts nearly cancel, so second variation may be far off a self-consistent result.", "The dipolar part is summed over the spin density of the run without spin–orbit coupling. It leaves out each atom's field on itself, taking an atom to be all the points that lie nearest to it. With touching spheres as the atoms, it would be −0.0052 meV per magnetic atom, in place of −0.0047.", "In its projected form, r²SCAN sees the spin density only along the direction that is being tested, so a tilt of the spins away from that direction has no exchange field.", "The finest k-mesh has 2,048 points. The directions' energies are summed on it by tetrahedra, which have no smearing but converge more slowly with the k-mesh. The density, the spin and orbital moments and the elements' shares have a Gaussian smearing of 0.1 eV. The PAW data and the cutoff, of 561 eV, are the defaults of the DFT code."]}, "run_times": {"this_property": ["r²SCAN single point (12 atoms, 256 k-points, spin-polarised): 33 s on 8 vCPUs (Intel Xeon).", "NumPy and SciPy, dipolar sum over the spin density: 7 s on 8 vCPUs (Intel Xeon).", "r²SCAN single point with force-theorem magnetic anisotropy, continued from the converged state (12 atoms, 256 k-points, 2,048-point k-mesh for the non-self-consistent bands, spin-polarised): 9.1 min on 8 vCPUs (Intel Xeon).", "Together these used 78 vCPU-minutes."]}}